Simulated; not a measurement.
{"formula": "TiV2Se6", "space_group": "C2/m", "property": "orbital make-up of the electronic states", "method": {"name": "r²SCAN+rVV10, with Löwdin's projections of the states", "program": "our DFT code", "known_error": "In our tests on 61 crystals, our DFT code and VASP agreed within 0.05 eV on a centre and 1 point on a share nine times in ten, but another choice of orbitals often changes a share by 10 to 60% of itself, and typically moves a centre by 0.1 eV, or by 0.3 for an early metal's d and 0.7 for a metal's p."}, "notes": ["Our DFT code projects the states on free atoms' orbitals, made orthogonal by Löwdin's method, and our own script averages over energy, so counts and shares are approximate.", "A shell's centre is the mean energy of the middle 80% of its filled states, over all its element's atoms, and its marks are the means around their 10% and 90% points. Its count includes its share of the bonds, so a formally empty shell has one too.", "Energies are from the Fermi level, and states are counted down to −17 eV. A shell may have gaps between its marks, so its centre is a mean and needn't be a level. Weight in a distant band can pull a mark far out, and the centre too.", "Densities of states are of both spins, and are converged to about 5%, except beside narrow peaks and in dips. Those at the Fermi level are averaged over about 0.1 eV, so beside a steep edge they take in its tail.", "The rest of the states lies in shells that aren't named, such as most elements' outer s, or in no orbital, as between the atoms. Most metals' empty p shells aren't projected on, so their neighbours' counts and shares take in part of that weight.", "These states are calculated without spin–orbit coupling, which would split Se 4p.", "The remaining notes are on the crystal's structure and ground state.", "Without a U, r²SCAN+rVV10 can turn an insulating sulfide or selenide with moments into a metal, as r²SCAN did GaV₄S₈ in our tests, though most such metals had no gap in HSE06 either.", "r²SCAN+rVV10 can give a metal moments that are too large, or that the real one lacks, and can choose the wrong order."], "caution": "The crystal's structure or ground state is in some doubt; see the notes after the results.", "structure": {"cell": {"a": 16.113, "b": 3.425, "c": 7.45, "beta": 109.75}, "sites": [["Ti", "2a", 0, 0, 0], ["V", "4i", 0.3269, 0, 0.6583], ["Se", "4i", 0.167, 0, 0.0923], ["Se", "4i", 0.1664, 0, 0.5814], ["Se", "4i", 0.4959, 0, 0.7489]], "relaxed_in": "r²SCAN+rVV10", "starting_structure": "a calculated one from the Alexandria database"}, "values": {"filled_shells": {"Ti 3d": {"electrons_per_atom": 2.7, "centre_eV": -2.82, "lower_mark_eV": null, "upper_mark_eV": -1.1}, "V 3d": {"electrons_per_atom": 3.8, "centre_eV": -2.34, "lower_mark_eV": -5.5, "upper_mark_eV": -0.5}, "Se 4p": {"electrons_per_atom": 4.4, "centre_eV": -3.01, "lower_mark_eV": -4.9, "upper_mark_eV": -1.2}}, "states_at_the_fermi_level_per_eV_per_atom": 0.25, "mean_states_per_eV_per_atom_in_ranges_from_the_fermi_level": {"−1.5 to 0 eV": 0.51, "−0.3 to 0 eV": 0.24, "0 to 0.3 eV": 0.38, "0 to 1.5 eV": 0.65}, "shares_at_the_fermi_level_percent": {"V 3d": 50, "Se 4p": 36, "Ti 3d": 11, "the rest": 2}, "states_at_the_fermi_level_per_eV_per_atom_of_its_element": {"Ti 3d": 0.25, "V 3d": 0.58, "Se 4p": 0.14}}, "ground_state": {"method": "r²SCAN+rVV10", "program": "our DFT code", "energy_above_hull_meV_per_atom": 15, "magnetic_order": "ferromagnetic", "kind_of_order_is_decided_in_this_method": false}, "notes_on_the_results": {"notes": ["Part of Ti 3d lies far down, among the s bands, which pull its lower mark down to −7.3 eV, so that isn't given as a value.", "Within 1.5 eV of the Fermi level the density of states, per eV and atom and averaged over about 0.1 eV, is highest (0.93) at +1.45 eV. Within 1.5 eV of the Fermi level it is lowest (0.21) at −0.10 eV.", "The remaining notes are on the crystal's structure and ground state.", "The magnetic order is undecided, since the lowest states are too close to rank with confidence."]}, "run_times": {"this_property": ["Our DFT code, r²SCAN+rVV10 single point with density of states (9 atoms, 605 k-points, 4,000-point k-mesh for the density of states, spin-polarised): 2.7 min on 16 vCPUs (AMD EPYC)."]}}